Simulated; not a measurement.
{"material": "amorphous SiO₂/largely crystalline HfO₂ with an oxide layer of 75% Sm and 25% Ga", "family": "dipole layers between amorphous silica and largely crystalline hafnia", "design": {"dopant": "Sm", "codopant": "Ga", "share": 25}, "added_cations_1e14_per_cm2": {"Ga": 1.81, "Sm": 5.44}, "method": "Learned potentials made this structure. NEP89 quenched the two films, and PET-MAD relaxed them, and then, with every mass set to 25 u, melted the middle of the stack at 5000 K, held it at 3200 K for 4.5 ps, cooled it to 1400 K in 9 ps and then to 100 K, and relaxed it. r²SCAN in our DFT code at 500 eV (PAW, Γ point, dipole correction) then relaxed it for up to 12 steps, towards 0.12 eV/Å. Atoms tagged 0 stayed where the potentials put them, and those tagged 2 moved as one body. The undoped stacks' and crystalline oxides' values were calculated beforehand in our DFT code, with the same PAW files. A threshold shift is the vacuum step of a blank, which is the same stack with a layer of HfO₂, less this stack's. The learned potential is poor for open 4f shells, so it melted Y in place of Sm, and only the DFT relaxation tells the two apart. There Sm is trivalent, with its 4f electrons held in the core, so their levels are left out of the gap.", "check_against_measurements": "This method missed its check: for six elements, differences between mean shifts were 0.32 V off, where 0.25 was allowed and predicting no change gives 0.44. That supports a large change's direction, and not its size. The other quantities are unchecked. No measured shift was compared for Ga. No measured shift was compared for Sm.", "limits": "There is no silicon channel, gate metal or fixed charge, and the layer was put at the interface by hand. The potentials have no explicit long-range electrostatics. PET-MAD's energies favour large dipoles more than r²SCAN's do, so it probably exaggerates differences between layers. The slab's free faces can set its gap. The melt's height is fixed by an assumed volume for each oxide, which the added thickness mostly repeats.", "note": "This is one small glass. Its step scatters from glass to glass by 0.6 to 1.2 V, depending on the layer, so only the mean of many is a prediction. A state's shares are as our DFT code divides it among the atoms, and another division would give other shares.", "caution": "Some of these results are doubtful; see the notes after them.", "zero_of_the_shifts": "The blank only adds HfO₂ to HfO₂, which should shift nothing, yet its vacuum step lies 0.26 ± 0.05 V from that of the stack with no layer, for an unknown cause. So the zero of these shifts is unsure by about that much, and those from the blank were mostly more negative than the measured ones.", "threshold_shift_of_all_cells_V": {"mean": -0.354, "standard_error": 0.072, "cells": 126, "mean_from_the_stack_with_no_layer": -0.102}, "r2SCAN": {"vacuum_step_hafnia_less_silica_eV": -1.714, "slab_gap_eV": 3.289, "highest_filled_state_shares": {"O": 0.93, "Si": 0.07, "Hf": 0.0, "Sm": 0.0, "Ga": 0.0}, "lowest_empty_state_shares": {"O": 0.54, "Si": 0.01, "Hf": 0.22, "Sm": 0.07, "Ga": 0.17}, "threshold_shift_V": 0.763, "largest_force_left_eV_per_angstrom": 0.052, "dopants": {"Ga": {"effective_coordination_number": 3.95, "oxygen_bond_angstrom": 1.849, "share_of_its_oxygens_on_Si": 0.25, "share_of_its_oxygens_on_Hf": 0.62}, "Sm": {"effective_coordination_number": 5.33, "oxygen_bond_angstrom": 2.319, "share_of_its_oxygens_on_Si": 0.42, "share_of_its_oxygens_on_Hf": 0.58}}, "Si_O_Si_bridges": 42, "oxygens_on_one_Si": 11, "O_O_bonds": 0}, "structure_from_the_learned_potentials": {"cell_angstrom": [10.5, 10.5, 29.0], "elements": "O O O O Si O O Si O O O Si O O Si O O Si O O O O O O O O O O Si O Si O Si O O Si O Si O O O O Si O Si O O Si O O Si Si Si O O Si O O O O O Si Si O Si Si O Si Si Si O O O O O O O O O O Hf Hf Hf Hf Hf O Hf O O Hf Hf O O O O O O O O Hf O O O Hf Hf O Hf O O Hf Hf O Hf O O Hf O O O O O O Hf O O Hf Hf Hf O O Hf Hf Hf O Hf O O O O O O O O O Sm O O Sm O O O O Sm Sm O Sm Ga O Ga O O O O Sm", "tags": "01000010101100001000110010110110011101110110101010101000111111100011011021212121222121112212122222112212122111122221211112211211211122221111122111111111111111111111", "positions_angstrom": [[1.927, 1.31, 7.732], [5.239, 2.335, 14.419], [3.949, 4.829, 5.961], [0.362, 1.265, 5.611], [1.901, 1.433, 6.099], [4.692, 8.739, 5.477], [6.38, 6.358, 11.622], [2.369, 4.428, 6.091], [2.14, 2.122, 15.046], [0.579, 6.617, 7.535], [1.632, 7.433, 10.331], [6.144, 7.713, 10.838], [9.398, 4.539, 7.312], [5.057, 4.369, 8.162], [8.849, 8.543, 6.156], [2.846, 0.21, 5.585], [0.286, 8.92, 11.902], [0.757, 1.27, 8.848], [10.086, 7.746, 5.435], [2.122, 8.178, 5.956], [5.568, 1.538, 11.711], [10.491, 6.346, 12.059], [7.41, 8.107, 5.524], [7.438, 3.297, 8.537], [5.271, 2.108, 9.132], [5.612, 6.641, 6.77], [5.098, 7.864, 9.574], [2.903, 9.449, 11.544], [5.364, 5.053, 6.731], [1.937, 4.646, 11.082], [6.092, 4.838, 12.126], [6.166, 9.104, 7.595], [8.04, 3.655, 7.06], [3.224, 2.139, 10.735], [0.027, 5.323, 9.618], [8.056, 8.973, 8.918], [9.86, 1.13, 8.044], [1.027, 2.832, 14.005], [5.995, 4.08, 10.681], [0.81, 2.51, 9.873], [2.357, 2.89, 5.537], [7.589, 7.968, 10.091], [10.255, 7.742, 12.91], [6.804, 4.389, 6.25], [1.859, 2.99, 11.047], [1.598, 4.3, 7.546], [4.524, 0.075, 13.479], [5.981, 8.136, 6.287], [9.482, 10.036, 16.151], [1.528, 5.65, 5.336], [4.634, 1.38, 10.387], [9.491, 1.085, 6.457], [5.986, 3.528, 9.184], [8.904, 10.156, 6.005], [3.611, 9.394, 7.783], [0.962, 7.053, 6.017], [4.741, 4.847, 13.005], [1.079, 10.284, 9.732], [7.892, 10.457, 9.184], [1.302, 2.421, 12.461], [7.293, 4.213, 13.043], [5.721, 1.232, 13.281], [4.115, 9.195, 12.621], [8.875, 8.168, 7.731], [4.966, 9.235, 8.674], [0.256, 5.11, 8.05], [5.545, 8.735, 11.985], [0.953, 5.973, 10.796], [3.306, 9.262, 6.183], [1.473, 9.064, 10.795], [4.737, 10.36, 9.818], [8.444, 2.309, 6.237], [2.496, 6.514, 23.602], [2.456, 0.164, 19.972], [2.492, 1.264, 23.605], [2.591, 2.706, 19.572], [5.994, 8.954, 23.66], [2.581, 4.946, 16.205], [4.241, 1.304, 21.65], [4.329, 5.36, 18.152], [9.494, 5.143, 22.13], [4.244, 2.557, 23.235], [0.745, 7.806, 23.232], [9.457, 4.106, 18.288], [7.743, 7.807, 23.232], [9.257, 7.913, 19.35], [0.705, 6.831, 19.484], [9.642, 0.157, 19.953], [7.743, 1.307, 21.65], [0.744, 2.556, 23.233], [0.789, 1.658, 19.531], [2.494, 8.954, 23.664], [6.029, 5.307, 20.019], [0.745, 4.028, 21.844], [0.74, 1.305, 21.648], [2.494, 3.705, 23.662], [9.492, 6.511, 23.602], [7.741, 6.556, 21.648], [4.297, 2.904, 17.449], [2.493, 9.35, 18.301], [5.992, 6.513, 23.602], [9.494, 3.702, 23.656], [0.789, 0.372, 17.917], [2.496, 10.393, 22.136], [0.62, 0.653, 15.704], [5.994, 1.264, 23.605], [5.994, 5.143, 22.131], [5.888, 10.172, 15.89], [9.506, 5.378, 19.977], [7.661, 6.707, 19.658], [4.261, 1.507, 19.531], [7.743, 9.279, 21.844], [5.994, 10.393, 22.135], [9.494, 8.951, 23.656], [5.994, 3.705, 23.659], [7.698, 1.474, 19.49], [4.242, 6.554, 21.645], [0.777, 8.253, 17.916], [6.064, 7.833, 19.524], [0.693, 3.042, 17.884], [4.103, 0.252, 17.978], [4.244, 4.027, 21.845], [4.243, 7.805, 23.232], [10.112, 2.193, 14.658], [5.947, 2.665, 19.598], [7.744, 2.557, 23.233], [9.632, 9.573, 18.192], [5.958, 4.105, 18.178], [4.244, 9.277, 21.846], [0.978, 4.404, 14.082], [2.507, 4.244, 18.102], [4.21, 6.823, 19.509], [9.495, 10.392, 22.133], [0.748, 9.279, 21.846], [2.494, 5.142, 22.132], [7.743, 4.029, 21.843], [5.946, 0.195, 19.99], [0.778, 7.507, 14.261], [7.784, 2.888, 17.833], [2.388, 5.421, 19.858], [7.385, 7.766, 16.399], [9.494, 1.26, 23.605], [0.743, 6.554, 21.648], [0.596, 5.542, 17.919], [0.646, 5.754, 15.616], [0.942, 10.237, 14.077], [7.814, 10.479, 18.157], [4.124, 0.881, 15.839], [2.429, 7.933, 19.831], [9.069, 4.856, 15.944], [4.033, 8.109, 17.919], [2.406, 9.822, 16.137], [7.89, 3.126, 14.686], [7.763, 9.43, 14.857], [3.54, 8.227, 13.774], [4.281, 4.289, 14.961], [2.026, 8.859, 14.532], [8.818, 8.048, 13.523], [7.582, 5.98, 16.246], [7.248, 0.945, 13.75], [6.267, 4.633, 15.993], [7.688, 5.463, 18.081], [9.47, 2.667, 19.739], [5.919, 9.333, 17.87]]}, "structure_after_r2SCAN": {"cell_angstrom": [10.5, 10.5, 29.0], "elements": "O O O O Si O O Si O O O Si O O Si O O Si O O O O O O O O O O Si O Si O Si O O Si O Si O O O O Si O Si O O Si O O Si Si Si O O Si O O O O O Si Si O Si Si O Si Si Si O O O O O O O O O O Hf Hf Hf Hf Hf O Hf O O Hf Hf O O O O O O O O Hf O O O Hf Hf O Hf O O Hf Hf O Hf O O Hf O O O O O O Hf O O Hf Hf Hf O O Hf Hf Hf O Hf O O O O O O O O O Sm O O Sm O O O O Sm Sm O Sm Ga O Ga O O O O Sm", "tags": "01000010101100001000110010110110011101110110101010101000111111100011011021212121222121112212122222112212122111122221211112211211211122221111122111111111111111111111", "positions_angstrom": [[1.927, 1.31, 7.732], [5.214, 2.252, 14.288], [3.949, 4.829, 5.961], [0.362, 1.265, 5.611], [1.901, 1.433, 6.099], [4.692, 8.739, 5.477], [6.305, 6.304, 11.56], [2.369, 4.428, 6.091], [2.09, 2.13, 14.968], [0.579, 6.617, 7.535], [1.611, 7.392, 10.232], [6.112, 7.665, 10.793], [9.398, 4.539, 7.312], [5.057, 4.369, 8.162], [8.849, 8.543, 6.156], [2.846, 0.21, 5.585], [0.195, 8.854, 11.757], [0.757, 1.27, 8.848], [10.086, 7.746, 5.435], [2.122, 8.178, 5.956], [5.577, 1.56, 11.593], [10.532, 6.25, 11.99], [7.41, 8.107, 5.524], [7.438, 3.297, 8.537], [5.258, 2.064, 9.007], [5.612, 6.641, 6.77], [5.064, 7.847, 9.546], [2.842, 9.37, 11.43], [5.364, 5.053, 6.731], [1.998, 4.632, 10.986], [5.988, 4.791, 12.054], [6.166, 9.104, 7.595], [8.04, 3.655, 7.06], [3.224, 2.124, 10.647], [0.003, 5.282, 9.607], [8.059, 8.957, 8.925], [9.86, 1.13, 8.044], [0.994, 2.828, 13.916], [5.946, 4.006, 10.634], [0.792, 2.516, 9.85], [2.357, 2.89, 5.537], [7.56, 7.925, 10.063], [10.163, 7.656, 12.733], [6.804, 4.389, 6.25], [1.878, 2.987, 10.978], [1.598, 4.3, 7.546], [4.403, 0.068, 13.27], [5.981, 8.136, 6.287], [9.366, 9.915, 15.921], [1.528, 5.65, 5.336], [4.629, 1.382, 10.292], [9.491, 1.085, 6.457], [5.973, 3.486, 9.139], [8.904, 10.156, 6.005], [3.611, 9.394, 7.783], [0.962, 7.053, 6.017], [4.576, 4.792, 12.821], [1.052, 10.27, 9.678], [7.918, 10.433, 9.229], [1.335, 2.417, 12.391], [7.161, 4.208, 13.012], [5.65, 1.16, 13.133], [4.044, 9.14, 12.504], [8.875, 8.168, 7.731], [4.966, 9.235, 8.674], [0.256, 5.11, 8.05], [5.514, 8.676, 11.962], [0.988, 5.927, 10.725], [3.306, 9.262, 6.183], [1.416, 9.014, 10.686], [4.747, 10.337, 9.826], [8.444, 2.309, 6.237], [2.271, 6.242, 23.424], [2.231, -0.098, 19.802], [2.267, 0.993, 23.427], [2.372, 2.442, 19.42], [5.769, 8.682, 23.482], [2.372, 4.936, 16.212], [4.016, 1.032, 21.472], [4.113, 5.098, 18.075], [9.27, 4.871, 21.952], [4.019, 2.285, 23.056], [0.52, 7.534, 23.054], [9.242, 3.867, 18.123], [7.518, 7.535, 23.054], [9.03, 7.678, 19.144], [0.447, 6.608, 19.327], [9.433, -0.12, 19.764], [7.518, 1.035, 21.472], [0.52, 2.284, 23.055], [0.569, 1.402, 19.367], [2.27, 8.683, 23.486], [5.87, 5.014, 19.861], [0.521, 3.756, 21.666], [0.515, 1.034, 21.47], [2.27, 3.434, 23.484], [9.268, 6.239, 23.424], [7.516, 6.284, 21.469], [4.086, 2.688, 17.296], [2.267, 9.113, 18.107], [5.768, 6.241, 23.424], [9.27, 3.43, 23.477], [0.578, 0.134, 17.756], [2.272, 10.121, 21.957], [0.457, 0.597, 15.57], [5.769, 0.992, 23.427], [5.769, 4.871, 21.953], [5.713, 9.964, 15.642], [9.26, 5.133, 19.824], [7.44, 6.462, 19.496], [4.049, 1.254, 19.371], [7.519, 9.008, 21.666], [5.769, 10.121, 21.956], [9.27, 8.679, 23.478], [5.77, 3.433, 23.481], [7.484, 1.231, 19.303], [4.017, 6.282, 21.467], [0.555, 7.982, 17.677], [5.812, 7.542, 19.38], [0.474, 2.774, 17.699], [3.895, -0.002, 17.831], [4.019, 3.756, 21.667], [4.019, 7.533, 23.054], [10.073, 2.213, 14.545], [5.742, 2.397, 19.406], [7.52, 2.285, 23.055], [9.426, 9.342, 17.967], [5.744, 3.882, 18.024], [4.019, 9.006, 21.668], [1.108, 4.407, 13.988], [2.273, 4.021, 17.98], [3.95, 6.598, 19.351], [9.271, 10.121, 21.954], [0.523, 9.007, 21.668], [2.27, 4.87, 21.954], [7.519, 3.757, 21.665], [5.754, -0.07, 19.809], [0.62, 7.564, 14.12], [7.57, 2.659, 17.613], [2.153, 5.18, 19.718], [7.32, 7.594, 16.303], [9.27, 0.989, 23.427], [0.518, 6.282, 21.47], [0.35, 5.275, 17.832], [0.441, 5.778, 15.537], [0.893, 10.333, 13.886], [7.648, 10.304, 17.923], [3.958, 0.782, 15.694], [2.169, 7.7, 19.654], [8.898, 4.709, 15.839], [3.767, 7.835, 17.725], [2.174, 9.703, 15.99], [7.683, 2.966, 14.651], [7.62, 9.26, 14.589], [3.446, 8.21, 13.677], [3.949, 4.177, 14.771], [1.886, 8.877, 14.314], [8.671, 7.823, 13.238], [7.382, 5.8, 16.116], [7.166, 0.816, 13.582], [6.028, 4.514, 15.879], [7.482, 5.231, 17.923], [9.242, 2.414, 19.559], [5.739, 9.057, 17.657]]}, "notes_on_the_results": {"known_limit": "Where our DFT code holds a lanthanide's 4f shell in the core, it uses pslibrary's PAW files with an added f projector. That projector was set by agreement with VASP, so a repeat in VASP isn't wholly independent. "}, "run_times": ["melt and quench of 2 cells with the learned potential PET-MAD, 64 runs (164 atoms): 3,313 to 5,301 s each on 4 vCPUs (AMD EPYC, Intel Xeon).", "r²SCAN relaxation in our DFT code, 128 runs (164 atoms): 157 to 1,051 s each on 16 vCPUs (AMD EPYC, Intel Xeon).", "HSE06 single point in our DFT code, 4 runs (164 atoms): 526 to 1,251 s each on 16 vCPUs (AMD EPYC, Intel Xeon)."]}